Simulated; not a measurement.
{"step": "Ru(Me-amd)(CO)* → Ru(Me-amd)* + CO*", "abbreviations": {"Me-amd": "N,N'-dimethylacetamidinate, C4H9N2"}, "face": "Ru(10-11)", "about": "Part of a network of reactions for the thermal atomic layer deposition of Ru on itself. The slab was cut from the crystal at rev-vdW-DF2's lattice (a = 2.711, c = 4.276 Å), and is 6.5 Å thick, with its lowest 50% of atoms held. In rev-vdW-DF2 its surface energy is 10% above that of the lowest face that was tried, (0001). In rev-vdW-DF2's tests of this slab with Cl, CO and an adatom, a finer k-mesh than the energies' moved an energy of adsorption by up to 0.02 eV (1.0%), a wider cell (where the site was the same) by 0.008 eV (0.4%), and more held layers by 0.09 eV (4.8%), where the percentages are of those energies' mean size.", "method": "Plane-wave PAW DFT in our DFT code. rev-vdW-DF2 made the structures and vibrations, from starts that learned potentials proposed, and r²SCAN+rVV10, optB88-vdW and RPBE are single points on those structures. optB88-vdW is close kin to rev-vdW-DF2, so their agreement shows little, and RPBE has no dispersion, so it binds large fragments too weakly. A star marks what is adsorbed. Each fragment is alone in its cell on a clean face, where a film that grows is crowded and rough. Energies are electronic, with no zero-point energy unless they say so. The slab is Ru56, with its lowest 28 atoms held, in a cell of 0.93 nm² by 25 Å, with a dipole correction. Its k-mesh is 2×2 shifted for structures and 3×3 for energies, which are extrapolated from a Gaussian smearing of 0.2 eV. Each energy had a search for lower electronic states. rev-vdW-DF2's also tested for a magnet, and the other methods have spin only where it found one. Wavenumbers are with the slab held still, so by the reduced mass the stretch of a bond to one of its atoms is too low, by up to about half where that atom is much the lighter. Reactants and products are each at their lowest found, and apart, from runs that aren't among those timed here. Atoms count as bonded within 1.22 times the sum of their covalent radii plus 0.1 Å, and hollows of different stacking aren't told apart.", "search": "The learned potential PET-MAD began 18 scans and 40 guesses with the bonds half made, and refined the lowest, which it also tried at 24 other places. Another learned potential climbed from 32 copies of the lowest tops. DFT tried 3 of the lowest paths, and a lower one may exist. Moves between sites and conformers are taken to be faster than the step. One calculator jumped between all these structures, which is the likely cause of any warning on its trajectory's energy.", "known_errors": ["Against 15 barriers of small molecules on Ru, Rh, Ir and NiAl, derived from measurements (three are those of functionals that match molecular beams, one of them RPBE), the mean absolute error was 0.41 eV (46% of the mean size) in rev-vdW-DF2, 0.50 (55%) in r²SCAN+rVV10, 0.35 (39%) in optB88-vdW and 0.16 (18%) in RPBE. On average rev-vdW-DF2 put the 7 from the gas 0.56 eV (77%) too low, the 5 splittings on the surface 0.29 eV (31%) too low and the 3 recombinations 0.28 eV (22%) too high. In rev-vdW-DF2, 29 differences between them of over 0.2 eV (0.87 on average) were 58% off, and 86% had the right sign. So rev-vdW-DF2 missed our pass mark (0.2 eV and 25%, with differences under 50% off and 85% right in sign). RPBE met it. Trends between faces are barely tested. No measured case had a halogen, a precursor or a large ligand, or was on Mo or a silicide.", "In all 26 whole reactions that were checked against tabulated enthalpies (of metal halides, carbonyls and RuO₄), all four methods put the way from the gaseous precursor to the film too far uphill, by a mean 1.6 to 1.9 eV a molecule (47% to 57% of the mean size). Their spread doesn't show this error, and how it's shared among the steps is unknown.", "A random 162 steps were searched again on PET-MAD alone, about three times as hard and from another seed. In rev-vdW-DF2 its top was over 0.1 eV lower (about 14% of a typical barrier) in 24, and that much higher in 11. Only 10 of the lower ones were converged saddles that lead to the products, and those were at most 0.5 eV lower.", "As a test of the program alone, VASP made r²SCAN+rVV10 single points on the same structures for 1099 steps of smaller fragments without spin. Its barriers differed from our DFT code's by a mean 0.004 eV (0.6% of their mean size), and by at most 0.03."], "outcome": "The top is a saddle that was converged on DFT's forces, with a negative curvature along its mode. DFT relaxations from its two sides gave the structures before and after it. Those could stop at 0.05 eV/Å, so either may be a shelf and no true minimum.", "top_above_the_reactants_eV": {"rev-vdW-DF2": 0.5, "r²SCAN+rVV10": 0.58, "optB88-vdW": 0.41, "RPBE": 0.34, "range": "0.24 eV, 52% of their mean size (0.17 eV without RPBE)"}, "reaction_energy_eV": {"rev-vdW-DF2": 0.04, "r²SCAN+rVV10": 0.09, "optB88-vdW": 0.02, "RPBE": -0.12, "range": "0.21 eV, of values near zero (0.07 eV without RPBE)", "signs": "differ, but only by RPBE's"}, "rates": {"about": "By transition-state theory, at kT/h over the highest in free energy of the top and the two sides, with no tunnelling, diffusion or count of equivalent paths. Where two fragments meet, a constant is per site, and is to be multiplied by both coverages. The adsorbate's atoms vibrate harmonically on a rigid slab, with imaginary modes and those under 50 cm⁻¹ raised to that, which understates the entropy of what is loosely bound.", "°C": [200, 300, 400], "forward": {"rev-vdW-DF2_zero_point_change_to_the_top_eV": -0.03, "rev-vdW-DF2_prefactor_over_the_top_at_300_°C_per_s": "1.3e+13", "log10_rate_constant_per_s": {"rev-vdW-DF2": [8.1, 9.0, 9.7], "r²SCAN+rVV10": [7.3, 8.3, 9.1], "optB88-vdW": [9.1, 9.8, 10.4], "RPBE": [9.8, 10.4, 10.9], "range": [2.5, 2.1, 1.8], "range_without_RPBE": [1.8, 1.5, 1.3]}}, "backward": {"rev-vdW-DF2_zero_point_change_to_the_top_eV": 0.01, "rev-vdW-DF2_prefactor_over_the_top_at_300_°C_per_s": "1.5e+12", "log10_rate_constant_per_s": {"rev-vdW-DF2": [7.2, 8.1, 8.7], "r²SCAN+rVV10": [6.8, 7.7, 8.4], "optB88-vdW": [7.9, 8.7, 9.2], "RPBE": [7.1, 8.0, 8.6], "range": [1.1, 1.0, 0.8], "range_without_RPBE": [1.1, 1.0, 0.8]}}}, "in_rev-vdW-DF2": {"apart": {"Ru(Me-amd)(CO)*": "Ru to 4 Ru; N to 1 Ru; C to 1 Ru; N to 2 Ru; C to 3 Ru; O to 1 Ru", "Ru(Me-amd)*": "Ru to 4 Ru; N to 1 Ru; C to 1 Ru; N to 2 Ru", "CO*": "C to 4 Ru"}, "along_the_path": {"before": {"eV_against_the_top_on_the_structures_mesh": -0.26, "parting_Ru1–C17_Å": 2.0, "bonded": "Ru to 4 Ru; N to 1 Ru; C to 1 Ru (×2); N to 2 Ru"}, "top": {"eV_against_the_top_on_the_structures_mesh": 0.0, "parting_Ru1–C17_Å": 2.92, "bonded": "Ru to 4 Ru; N to 1 Ru; C to 1 Ru (×2); N to 2 Ru"}, "after": {"eV_against_the_top_on_the_structures_mesh": -0.1, "parting_Ru1–C17_Å": 3.61, "bonded": "Ru to 4 Ru; N to 1 Ru; C to 1 Ru; N to 2 Ru; C to 3 Ru"}}, "at_the_top": {"bonds_to_the_slab_Å": {"Ru1–Ru(s)": [2.41, 2.53, 2.57, 2.6], "N6–Ru(s)": [2.1], "C7–Ru(s)": [2.25], "N12–Ru(s)": [2.05, 2.11], "C17–Ru(s)": [1.88]}, "own_bonds_Å": {"Ru1–N6": 2.1, "C2–N6": 1.47, "N6–C7": 1.46, "C7–C8": 1.53, "C7–N12": 1.46, "N12–C13": 1.48, "C17–O18": 1.18}, "bader_charge_e": -0.89, "bader_charges_e": {"Ru1": 0.22, "C2": 0.3, "N6": -0.96, "C7": 0.47, "C8": 0.01, "N12": -0.97, "C13": 0.3, "C17": 0.73, "O18": -1.13}, "work_function_eV": {"clean": 5.2, "with_it": 4.17}, "d_band_centre_of_the_bonded_atoms_when_clean_eV": -1.38, "largest_move_of_a_slab_atom_Å": 0.18, "wavenumbers_cm-1": "50i 37 111 120 135 145 166 185 190 230 256 269 276 290 313 327 348 357 381 417 433 530 552 634 725 848 982 997 1032 1041 1055 1075 1115 1125 1168 1339 1360 1375 1378 1405 1412 1420 1436 1439 1833 2678 2888 2896 2928 2970 2981 3005 3017 3043", "structure_Å": "Ru1 0.00 0.00 1.56; C2 2.14 1.86 2.64; H3 1.92 2.08 3.70; H4 2.63 0.88 2.57; H5 2.87 2.64 2.29; N6 0.91 1.87 1.84; C7 0.23 3.16 1.74; C8 0.55 4.17 2.84; H9 1.60 4.48 2.81; H10 0.34 3.75 3.85; H11 -0.06 5.07 2.70; N12 -1.20 2.93 1.56; C13 -2.00 2.85 2.80; H14 -2.01 3.81 3.33; H15 -1.57 2.08 3.47; H16 -3.03 2.56 2.55; C17 -1.87 -2.24 1.83; O18 -1.96 -2.67 2.91; Ru(s) 0.94 -1.33 -0.21; Ru(s) 1.04 1.47 -0.21; Ru(s) -1.64 1.43 0.14; Ru(s) -1.70 -1.34 0.18; Ru(s) 0.93 4.09 -0.19; Ru(s) -1.72 4.20 0.05"}}, "run_times": ["a search for a fragment's poses with the learned potential PET-MAD (74 atoms): 623 s on 16 vCPUs (AMD EPYC).", "a search for a step's saddles with the learned potential PET-MAD (74 atoms): 1,098 s on 16 vCPUs (Intel Xeon).", "rev-vdW-DF2 search for a saddle and its ends in our DFT code, with the learned potential PET-MAD choosing the steps, 2 runs (74 atoms): 359 to 3,160 s each on 16 vCPUs (Intel Xeon).", "rev-vdW-DF2 relaxation of a slab in our DFT code (56 atoms): 27 s on 16 vCPUs (AMD EPYC).", "rev-vdW-DF2 single point on a slab in our DFT code, with a search for lower electronic states, 3 runs (56 to 74 atoms): 19 to 386 s each on 16 vCPUs (AMD EPYC).", "r²SCAN+rVV10 single point on a slab in our DFT code, with a search for lower electronic states, 2 runs (56 to 74 atoms): 107 to 287 s each on 16 vCPUs (AMD EPYC, Intel Xeon).", "optB88-vdW single point on a slab in our DFT code, with a search for lower electronic states, 2 runs (56 to 74 atoms): 57 to 68 s each on 16 vCPUs (AMD EPYC, Intel Xeon).", "RPBE single point on a slab in our DFT code, with a search for lower electronic states, 2 runs (56 to 74 atoms): 26 to 29 s each on 16 vCPUs (AMD EPYC).", "searches for saddles and their ends with a learned potential, and not DFT (74 atoms): 26 s on one shared H100.", "rev-vdW-DF2 force constants of an adsorbate by finite differences in our DFT code, 3 runs (74 atoms): 444 to 1,034 s each on 16 vCPUs (AMD EPYC, Intel Xeon)."]}